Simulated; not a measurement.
{"formula": "La3Pt4Ga2", "space_group": "C2/m", "property": "plasma frequency and Fermi velocity", "method": {"name": "r²SCAN", "program": "The DFT code and BoltzTraP2 26.3.1", "known_error": "In our tests on 28 metals, its plasma frequencies missed the measured ones by 13% in the median and were mostly too high, most of all in the magnets Fe and FeSn, at 1.7 and 2.6 times the measured."}, "notes": ["BoltzTraP2 interpolated the bands from 2186 irreducible k-points. The sums over the Fermi surface are at 300 K, without spin–orbit coupling. The plasma frequency is Drude's, unscreened. All electrons are taken to have one mean free path λ, which isn't calculated. Correlations that make electrons heavier are left out."], "caution": "The crystal's structure or ground state is in some doubt; see the notes after the results.", "structure": {"cell": {"a": 11.215, "b": 4.348, "c": 8.933, "beta": 113.69}, "sites": [["La", "2a", 0, 0, 0], ["La", "4i", 0.3644, 0, 0.3052], ["Pt", "4i", 0.0926, 0, 0.416], ["Pt", "4i", 0.2894, 0, 0.9253], ["Ga", "4i", 0.3352, 0, 0.6653]], "relaxed_in": "r²SCAN", "starting_structure": "a calculated one from the Alexandria database"}, "values": {"plasma_frequency_eV": 3.42, "rms_fermi_velocity_1e5_m_per_s": 3.55, "resistivity_times_mean_free_path_1e-16_ohm_m2": 16.4, "lowest_plasma_frequency_eV": 2.7, "highest_plasma_frequency_eV": 4.04, "resistivity_times_mean_free_path_along_best_axis_1e-16_ohm_m2": 12.8, "resistivity_times_mean_free_path_along_worst_axis_1e-16_ohm_m2": 24.0}, "ground_state": {"method": "r²SCAN", "program": "dft", "energy_above_hull_meV_per_atom": 18, "magnetic_order": "none"}, "notes_on_the_results": {"notes": ["The plasma frequency is 4.04 eV along b, 3.39 at 2° from c and 2.70 at 2° from the normal to the bc plane, with a root mean square of 3.42. On their own k-mesh, these sums have 0.79 states per eV and atom at the Fermi level.", "The resistivity times λ is 12.8 × 10⁻¹⁶ Ω m² along b, 15.8 at 2° from c and 24.0 at 2° from the normal to the bc plane, with a harmonic mean of 16.4.", "The remaining notes are on the crystal's structure and ground state.", "Learned potentials relaxed some other structures of this formula and put them higher, and DFT didn't calculate them, so one may still be lower."]}, "run_times": {"this_property": ["r²SCAN single point with band energies, 8 runs (9 atoms, 240 k-points): from 12 s (bands at 124 k-points) to 37 s (bands at 1,093 k-points) on 16 vCPUs (AMD EPYC), summing to 3.4 min.", "BoltzTraP2, band interpolation and Boltzmann transport, 4 runs (9 atoms, 6 bands): from 4 s (124 irreducible k-points) to 23 s (2,186 irreducible k-points) on 4 vCPUs (AMD EPYC), summing to 35 s.", "Together these used 56 vCPU-minutes."]}}